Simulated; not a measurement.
{"formula": "LiAl2(OH)6Cl", "space_group": "P6_3/mcm", "property": "lattice thermal conductivity", "of": {"temperature_K": 600}, "method": {"name": "the phonons' Boltzmann equation with three-phonon, four-phonon and isotope scattering, and wave-like tunnelling between branches, on forces from r²SCAN+rVV10", "program": "The DFT code, phono3py 4.13 and FourPhonon 1.3, with our own scripts for the force constants", "known_error": "In our tests near 300 K, some in PBEsol, crystals that were too anharmonic for this method or had imaginary modes came out at 0.3 to 4 times the measured value."}, "notes": ["The crystal is taken as perfectly ordered, and any mixing of its elements on one kind of site, as in a solid solution, would usually lower the conductivity, and greatly if their masses differ widely.", "Wavevectors q are in the reciprocal axes of the conventional cell.", "The remaining notes are on the crystal's structure and ground state.", "The gap in r²SCAN+rVV10 is typically 20 to 30% too narrow, by our tests."], "caution": "Some of these results are doubtful; see the notes after them.", "values": {"conductivity_W_per_m_K": null}, "structure": {"cell": {"a": 5.077, "c": 14.2}, "sites": [["Li", "2b", 0, 0, 0], ["Al", "4d", "1/3", "2/3", 0], ["O", "12k", 0.3656, 0, 0.0684], ["H", "12k", 0.3119, 0, 0.1338], ["Cl", "2a", 0, 0, 0.25]], "relaxed_in": "r²SCAN+rVV10", "starting_structure": "a calculated one from the Materials Project"}, "ground_state": {"method": "r²SCAN+rVV10", "program": "dft", "energy_above_hull_meV_per_atom": 0, "magnetic_order": "none"}, "notes_on_the_results": {"notes": ["The conductivity isn't settled, since the calculation gives its phonons a mean width of 49.4% of their frequencies, counting none as over 100%, which is too wide for the method, whose limit is 8%. That width may be the method's error, since the crystal has stiff bonds, with phonons up to 3719 cm⁻¹, and where such bonds swing, as in a molecular ion, this method can overstate four-phonon scattering. Without four-phonon scattering, whose calculated rates are unsure once they are so high, the mean width would be 5.2%. The fitted force constants give no imaginary phonon.", "Much of the heat would pass by tunnelling between modes, which this method overestimates in a crystal of weakly bound layers, chains or molecules. The solution itself came to 2.16 W/(m K), as a mean over directions. That and the figures below may be far off, and count as no values. In our tests, crystals that were too anharmonic mostly came out at 0.4 to 0.9 times their measured conductivities, but CuI at 4 times. The force constants were fitted to the forces in 44 randomly displaced supercells, with Born charges found by perturbation theory with r²SCAN.", "By direction, the solution came to 2.01 W/(m K) in the plane of a and b, and 2.46 along c. The lowest isn't settled, since much of it is tunnelling between modes, which this method overestimates across weakly bound layers or chains.", "The heat capacity is 3.19 MJ/(m³ K). In displacements as large as classical thermal motion's, the cubic forces are 24% of the harmonic ones. The strongest bonds set that figure, which says little of a loosely held atom. Over all the modes, most of which carry little heat, the phonons' widths are on average 49.4% of their frequencies, and would be 5.2% without four-phonon scattering. Four-phonon collisions make 44% of the scattering of those that carry the heat.", "Half of the heat is carried by phonons below 108 cm⁻¹, and nine tenths below 281, in a spectrum that reaches 3719 and whose widest gap runs from 1007 to 3626. Half is carried by free paths of over 2.9 nm, in modes that hold 1.3% of the heat capacity. Half is carried by phonons that are faster than 3.9 km/s, and half by those that live longer than 0.76 ps. These medians follow whichever modes still carry the heat, so more scattering can raise them.", "By frequency, in steps of 50 cm⁻¹ from zero, the shares of the heat are 9, 30, 30, 10, 4, 8, 4 and 1%, with 4% above 400. By branch, counted from the lowest at each wavevector, the first 6 carry 8, 17, 6, 3, 5 and 3%, and the other 90 together 59%.", "These are the 8 modes with the largest shares of the heat on this mesh of 147 wavevectors, each with its number of equivalent wavevectors, its frequency, speed and lifetime, and their joint share: branch 2 at q = (1/7, 0, 1/3), ×12, 55 cm⁻¹, 3.9 km/s, 3.5 ps, 10.2%; branch 9 at q = (1/7, 0, 1/3), ×12, 108 cm⁻¹, 7.0 km/s, 1.1 ps, 6.9%; branch 2 at q = (1/7, 0, 0), ×6, 51 cm⁻¹, 4.0 km/s, 2.7 ps, 5.0%; branch 10 at q = (1/7, 0, 1/3), ×12, 115 cm⁻¹, 5.9 km/s, 0.81 ps, 3.7%; branch 9 at q = (1/7, 0, 0), ×6, 103 cm⁻¹, 8.0 km/s, 0.82 ps, 3.5%; branch 1 at q = (1/7, 0, 1/3), ×12, 43 cm⁻¹, 3.2 km/s, 1.7 ps, 3.3%; branch 3 at q = (1/7, 0, 1/3), ×12, 64 cm⁻¹, 4.0 km/s, 1.5 ps, 3.3%; branch 8 at q = (1/7, 1/7, 1/3), ×12, 112 cm⁻¹, 4.0 km/s, 0.76 ps, 1.9%. The modes nearest Γ also stand for the longer waves that the mesh misses, so their shares, and those of the lowest frequencies, depend on the mesh. The four-phonon rates are sampled at random, so the lifetime and share of a mode that is scattered mostly that way can be far off.", "It would be 61% higher without four-phonon scattering, the same with one isotope of each element, and the same by relaxation times, which treat every collision as resisting the flow. Tunnelling between modes gives 58% of it, or 1.3 W/(m K), which is left out of the shares of the heat above. Our own correction for the longest sound waves, which phono3py's mesh samples poorly, gives 4% of the conductivity. In grains of 100 nm, whose walls scatter every phonon, it is 2.11 W/(m K), or 98% as much. Of the heat in those grains, tunnelling aside, half is carried below 108 cm⁻¹ and nine tenths below 298, and the lowest three branches carry 29%. Tunnelling isn't calculated again for the mean values without four-phonon scattering, with one isotope of each element and in grains, but is held at 1.3 W/(m K).", "By the fitted force constants, the lowest optical mode at Γ is 35 cm⁻¹, moving the atoms mostly perpendicular to c, with 58% of its kinetic energy on O and 34% on Al; and the lowest mode of the waves that double the cell, at A, is 25 cm⁻¹, moving the atoms mostly perpendicular to c, with 52% of its kinetic energy on O, 30% on Al and 11% on Cl. Under 40 cm⁻¹ the fit can be off by tens of cm⁻¹, and can hide a weak instability.", "At 600 K its phonons are strongly damped. Heat then also shifts their frequencies, which is left out, and can change the value by a third or more. The widths and the four-phonon share may be too high, and the conductivity too low, since the crystal has stiff bonds, with phonons up to 3719 cm⁻¹, and where such bonds swing, as in a molecular ion, this method can overstate four-phonon scattering. Hydrogen's zero-point motion is large, and its effect on the force constants is left out. In our test, r²SCAN gave LiH 1.5 times its measured conductivity, and NaH 3 times a pressed pellet's.", "A separate calculation of its harmonic spectrum, by frozen waves, found no imaginary mode at its own wavevectors."]}, "run_times": {"this_property": ["Drawing of randomly displaced supercells: 2 s on 4 vCPUs (Intel Xeon).", "r²SCAN+rVV10 single point, 48 runs: from 6 s (96 atoms, 3 k-points) to 30 s (160 atoms, 2×2×2 k-mesh) on 16 vCPUs, summing to 9.6 min.", "r²SCAN DFPT permittivity and Born charges with their ground state (32 atoms, 50 k-points, further k-points of its own for the field's response): 15 s on 16 vCPUs (AMD EPYC).", "phono3py and FourPhonon, phonon Boltzmann transport with three-phonon scattering and randomly sampled four-phonon processes, after a fit of force constants to given forces (32 atoms, 147 three-phonon q-points): 3.3 min on 16 vCPUs (Intel Xeon).", "Together these used 3.5 vCPU-hours."]}}